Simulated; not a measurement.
{"material": "amorphous SiO₂/largely crystalline HfO₂ with an oxide layer of 50% Cs and 50% Tl", "family": "dipole layers between amorphous silica and largely crystalline hafnia", "design": {"dopant": "Tl", "codopant": "Cs", "share": 50}, "added_cations_1e14_per_cm2": {"Cs": 3.63, "Tl": 3.63}, "method": "Learned potentials made this structure. NEP89 quenched the two films, and PET-MAD relaxed them, and then, with every mass set to 25 u, melted the middle of the stack at 5000 K, held it at 3200 K for 4.5 ps, cooled it to 1400 K in 9 ps and then to 100 K, and relaxed it. r²SCAN at 500 eV (PAW, Γ point, dipole correction) then relaxed it for up to 12 steps, towards 0.12 eV/Å. Atoms tagged 0 stayed where the potentials put them, and those tagged 2 moved as one body. The undoped stacks' and crystalline oxides' values were calculated beforehand in the DFT code, with the same PAW files. A threshold shift is the vacuum step of a blank, which is the same stack with a layer of HfO₂, less this stack's.", "check_against_measurements": "This method missed its check: for six elements, differences between mean shifts were 0.32 V off, where 0.25 was allowed and predicting no change gives 0.44. That supports a large change's direction, and not its size. The other quantities are unchecked. No measured shift was compared for Cs. No measured shift was compared for Tl.", "limits": "There is no silicon channel, gate metal or fixed charge, and the layer was put at the interface by hand. The potentials have no explicit long-range electrostatics. PET-MAD's energies favour large dipoles more than r²SCAN's do, so it probably exaggerates differences between layers. The slab's free faces can set its gap. The melt's height is fixed by an assumed volume for each oxide, which the added thickness mostly repeats.", "note": "This is one small glass. Its step scatters from glass to glass by 0.6 to 1.2 V, depending on the layer, so only the mean of many is a prediction. A state's shares are as the DFT code divides it among the atoms, and another division would give other shares.", "zero_of_the_shifts": "The blank only adds HfO₂ to HfO₂, which should shift nothing, yet its vacuum step lies 0.26 ± 0.05 V from that of the stack with no layer, for an unknown cause. So the zero of these shifts is unsure by about that much, and those from the blank were mostly more negative than the measured ones.", "threshold_shift_of_all_cells_V": {"mean": -1.722, "standard_error": 0.103, "cells": 122, "mean_from_the_stack_with_no_layer": -1.457}, "r2SCAN": {"vacuum_step_hafnia_less_silica_eV": 1.022, "slab_gap_eV": 2.94, "highest_filled_state_shares": {"O": 0.58, "Si": 0.0, "Hf": 0.03, "Tl": 0.37, "Cs": 0.02}, "lowest_empty_state_shares": {"O": 0.41, "Si": 0.11, "Hf": 0.01, "Tl": 0.4, "Cs": 0.07}, "threshold_shift_V": -2.724, "largest_force_left_eV_per_angstrom": 0.101, "dopants": {"Cs": {"effective_coordination_number": 5.77, "oxygen_bond_angstrom": 3.052, "share_of_its_oxygens_on_Si": 0.7, "share_of_its_oxygens_on_Hf": 0.35}, "Tl": {"effective_coordination_number": 2.79, "oxygen_bond_angstrom": 2.509, "share_of_its_oxygens_on_Si": 0.2, "share_of_its_oxygens_on_Hf": 0.8}}, "Si_O_Si_bridges": 47, "oxygens_on_one_Si": 3, "O_O_bonds": 0}, "structure_from_the_learned_potentials": {"cell_angstrom": [10.5, 10.5, 30.0], "elements": "O O O O O Si Si Si Si O Si Si O O O O O O O O Si Si O O Si Si O O O O Si O O Si Si O O Si O O Si Si Si Si O Si O O O O O O Si Si O O O Si O O O O O Si O O O O O Si O O Hf O Hf Hf Hf Hf O O O O O O O O O O O Hf O O O O O O O O O O O O O O Hf Hf Hf O O O O O Hf Hf Hf O O O O O Hf Hf Hf Hf Hf Hf O Hf O Hf Hf O O O O O Hf Hf O O Hf O O O O Tl Tl O O Cs Cs Tl Cs Cs O Tl", "tags": "011010011110010011100101011000111100001111111011100001110000000000111001221111211121211221222121121212211212212121211212122122221122111121222112111111111111", "positions_angstrom": [[1.5, 6.109, 8.823], [9.212, 0.286, 10.0], [10.331, 9.204, 12.05], [9.453, 1.032, 5.496], [9.634, 6.694, 12.924], [4.208, 8.184, 6.501], [9.647, 2.476, 6.291], [8.764, 5.422, 13.527], [0.094, 7.515, 11.862], [4.047, 9.379, 11.019], [8.21, 4.6, 9.649], [3.072, 6.487, 8.69], [7.533, 4.379, 8.192], [9.337, 3.994, 12.902], [8.498, 3.562, 5.878], [2.8, 2.696, 7.815], [2.499, 1.884, 10.166], [0.451, 3.231, 10.968], [6.112, 7.639, 11.657], [9.347, 2.106, 7.854], [7.524, 4.675, 6.606], [9.548, 2.942, 11.676], [7.769, 8.031, 7.935], [2.65, 4.517, 11.391], [6.704, 9.218, 7.965], [10.482, 6.508, 9.065], [7.215, 5.607, 13.052], [3.265, 4.152, 5.731], [8.193, 6.123, 6.222], [9.105, 8.671, 5.695], [2.009, 2.999, 11.37], [4.862, 5.363, 11.932], [7.84, 10.02, 12.256], [6.429, 0.272, 12.696], [9.963, 10.041, 6.008], [0.976, 9.902, 5.488], [5.645, 8.907, 6.78], [2.952, 1.328, 8.68], [5.839, 0.737, 11.182], [2.272, 2.302, 12.776], [6.318, 6.044, 11.771], [4.795, 8.435, 12.187], [9.259, 10.414, 11.605], [3.171, 6.121, 11.665], [9.665, 5.145, 9.302], [2.338, 2.895, 6.259], [5.382, 9.568, 13.202], [3.6, 6.681, 10.181], [7.192, 5.567, 10.457], [3.351, 7.867, 7.854], [0.69, 3.065, 6.126], [9.98, 10.101, 7.63], [4.397, 5.188, 6.369], [5.06, 10.293, 10.121], [5.951, 9.19, 9.376], [3.718, 7.377, 12.741], [5.934, 4.643, 6.166], [2.359, 10.478, 6.103], [3.961, 5.355, 7.937], [3.424, 9.337, 5.681], [2.252, 0.192, 7.735], [2.692, 1.472, 5.508], [4.458, 0.77, 8.944], [8.807, 7.499, 6.828], [10.143, 7.243, 7.691], [4.354, 6.725, 5.754], [10.099, 7.433, 10.317], [8.379, 3.238, 10.55], [9.616, 1.402, 12.254], [9.003, 0.622, 8.411], [7.481, 0.161, 7.982], [1.547, 6.81, 11.913], [4.069, 5.082, 24.083], [5.219, 3.331, 24.508], [8.489, 8.615, 20.297], [5.678, 3.303, 19.158], [7.785, 4.845, 16.964], [0.362, 10.435, 19.214], [10.469, 3.341, 24.512], [1.625, 10.395, 20.876], [5.655, 10.242, 17.125], [6.885, 3.279, 20.861], [2.777, 3.339, 24.459], [9.545, 4.316, 17.81], [5.54, 5.082, 22.694], [4.154, 3.306, 20.569], [9.634, 8.997, 18.599], [5.538, 8.584, 22.692], [10.466, 10.34, 24.507], [5.686, 10.31, 19.148], [8.024, 10.338, 24.457], [8.066, 8.588, 22.5], [5.54, 1.586, 22.689], [6.305, 3.537, 17.032], [2.774, 10.336, 24.454], [9.494, 10.376, 20.751], [9.457, 3.434, 20.54], [2.818, 1.591, 22.499], [1.642, 1.646, 18.788], [2.816, 8.59, 22.495], [1.754, 4.665, 18.676], [5.216, 10.334, 24.504], [5.214, 6.832, 24.507], [4.578, 5.317, 19.132], [5.957, 6.829, 18.963], [1.404, 10.341, 22.981], [3.036, 1.618, 20.314], [8.067, 5.087, 22.502], [10.465, 6.837, 24.508], [4.533, 8.223, 19.217], [8.022, 6.841, 24.458], [6.776, 6.577, 17.087], [6.658, 3.335, 22.982], [8.295, 1.576, 20.397], [1.408, 3.341, 22.984], [4.15, 10.395, 20.519], [7.173, 4.965, 18.97], [8.069, 1.59, 22.501], [6.962, 10.34, 20.842], [8.026, 3.338, 24.459], [2.884, 4.971, 20.265], [4.067, 8.584, 24.08], [9.317, 8.587, 24.085], [8.409, 5.172, 20.516], [6.654, 6.834, 22.983], [9.32, 5.087, 24.086], [2.773, 6.839, 24.45], [4.072, 1.584, 24.083], [2.151, 6.846, 20.719], [0.344, 3.272, 19.072], [6.655, 10.336, 22.982], [0.288, 8.59, 22.695], [4.408, 1.658, 18.707], [1.608, 3.309, 20.85], [9.636, 1.549, 18.767], [6.865, 6.798, 20.814], [9.321, 1.59, 24.086], [2.897, 8.724, 20.277], [0.29, 1.593, 22.696], [2.818, 5.084, 22.497], [1.403, 6.838, 22.979], [1.93, 9.226, 18.622], [7.041, 8.656, 18.882], [0.288, 5.088, 22.693], [6.5, 1.445, 13.722], [2.331, 10.447, 13.104], [7.344, 1.323, 16.28], [8.748, 5.235, 15.121], [9.442, 6.796, 20.277], [0.278, 2.575, 15.252], [4.755, 3.626, 14.348], [7.852, 8.692, 16.479], [0.759, 6.936, 17.256], [5.211, 3.393, 9.87], [6.896, 1.559, 18.959], [3.568, 0.577, 16.638]]}, "structure_after_r2SCAN": {"cell_angstrom": [10.5, 10.5, 30.0], "elements": "O O O O O Si Si Si Si O Si Si O O O O O O O O Si Si O O Si Si O O O O Si O O Si Si O O Si O O Si Si Si Si O Si O O O O O O Si Si O O O Si O O O O O Si O O O O O Si O O Hf O Hf Hf Hf Hf O O O O O O O O O O O Hf O O O O O O O O O O O O O O Hf Hf Hf O O O O O Hf Hf Hf O O O O O Hf Hf Hf Hf Hf Hf O Hf O Hf Hf O O O O O Hf Hf O O Hf O O O O Tl Tl O O Cs Cs Tl Cs Cs O Tl", "tags": "011010011110010011100101011000111100001111111011100001110000000000111001221111211121211221222121121212211212212121211212122122221122111121222112111111111111", "positions_angstrom": [[1.5, 6.109, 8.823], [9.213, 0.336, 9.997], [10.424, 9.371, 12.039], [9.453, 1.032, 5.496], [9.596, 6.881, 12.638], [4.208, 8.184, 6.501], [9.647, 2.476, 6.291], [8.899, 5.588, 13.345], [0.192, 7.712, 11.775], [4.056, 9.413, 11.037], [8.172, 4.672, 9.659], [3.072, 6.487, 8.69], [7.533, 4.379, 8.192], [9.449, 4.165, 12.729], [8.498, 3.562, 5.878], [2.8, 2.696, 7.815], [2.533, 1.907, 10.158], [0.489, 3.25, 10.828], [6.124, 7.697, 11.686], [9.347, 2.106, 7.854], [7.524, 4.675, 6.606], [9.595, 3.032, 11.586], [7.769, 8.031, 7.935], [2.638, 4.592, 11.382], [6.704, 9.218, 7.965], [10.516, 6.602, 9.088], [7.292, 5.672, 13.034], [3.265, 4.152, 5.731], [8.193, 6.123, 6.222], [9.105, 8.671, 5.695], [2.024, 3.056, 11.328], [4.866, 5.418, 11.987], [7.893, 10.115, 12.294], [6.458, 0.362, 12.672], [9.963, 10.041, 6.008], [0.976, 9.902, 5.488], [5.645, 8.907, 6.78], [2.952, 1.328, 8.68], [5.901, 0.73, 11.122], [2.271, 2.382, 12.742], [6.321, 6.102, 11.801], [4.816, 8.507, 12.22], [9.296, 10.529, 11.619], [3.204, 6.184, 11.672], [9.598, 5.337, 9.443], [2.338, 2.895, 6.259], [5.416, 9.659, 13.201], [3.629, 6.703, 10.168], [7.106, 5.602, 10.44], [3.351, 7.867, 7.854], [0.69, 3.065, 6.126], [9.98, 10.101, 7.63], [4.397, 5.188, 6.369], [5.068, 10.29, 10.113], [5.93, 9.168, 9.358], [3.749, 7.435, 12.765], [5.934, 4.643, 6.166], [2.359, 10.478, 6.103], [3.961, 5.355, 7.937], [3.424, 9.337, 5.681], [2.252, 0.192, 7.735], [2.692, 1.472, 5.508], [4.458, 0.77, 8.944], [8.807, 7.499, 6.828], [10.143, 7.243, 7.691], [4.354, 6.725, 5.754], [10.307, 7.717, 10.201], [8.385, 3.287, 10.495], [9.637, 1.526, 12.217], [9.003, 0.622, 8.411], [7.481, 0.161, 7.982], [1.594, 6.914, 11.9], [4.915, 5.614, 23.856], [6.065, 3.863, 24.281], [9.315, 9.142, 20.084], [6.464, 3.802, 18.966], [8.483, 5.324, 16.82], [1.174, 10.969, 18.987], [11.315, 3.873, 24.285], [2.456, 10.918, 20.634], [6.389, 10.674, 16.913], [7.712, 3.783, 20.633], [3.623, 3.871, 24.232], [10.311, 4.81, 17.555], [6.386, 5.615, 22.467], [4.956, 3.834, 20.349], [10.482, 9.507, 18.395], [6.385, 9.116, 22.464], [11.312, 10.872, 24.28], [6.496, 10.839, 18.948], [8.87, 10.87, 24.23], [8.912, 9.12, 22.273], [6.386, 2.118, 22.462], [6.985, 4.053, 16.86], [3.62, 10.868, 24.227], [10.326, 10.91, 20.526], [10.275, 3.966, 20.297], [3.664, 2.123, 22.272], [2.461, 2.181, 18.546], [3.663, 9.122, 22.268], [2.571, 5.182, 18.42], [6.062, 10.867, 24.277], [6.06, 7.365, 24.28], [5.373, 5.854, 18.917], [6.76, 7.359, 18.767], [2.251, 10.873, 22.754], [3.853, 2.137, 20.093], [8.914, 5.619, 22.275], [11.311, 7.369, 24.281], [5.354, 8.758, 19.014], [8.868, 7.373, 24.23], [7.559, 7.098, 16.888], [7.504, 3.867, 22.755], [9.11, 2.105, 20.162], [2.254, 3.873, 22.756], [4.986, 10.92, 20.328], [7.94, 5.482, 18.792], [8.915, 2.122, 22.274], [7.8, 10.868, 20.605], [8.872, 3.87, 24.232], [3.69, 5.502, 20.032], [4.913, 9.116, 23.853], [10.163, 9.12, 23.858], [9.226, 5.698, 20.304], [7.5, 7.366, 22.756], [10.166, 5.619, 23.859], [3.619, 7.372, 24.223], [4.918, 2.116, 23.856], [2.976, 7.381, 20.471], [1.165, 3.795, 18.848], [7.502, 10.868, 22.755], [1.135, 9.122, 22.468], [5.211, 2.145, 18.496], [2.421, 3.84, 20.605], [10.452, 2.07, 18.52], [7.698, 7.337, 20.594], [10.167, 2.122, 23.859], [3.728, 9.258, 20.066], [1.136, 2.125, 22.468], [3.664, 5.617, 22.27], [2.249, 7.371, 22.752], [2.814, 9.804, 18.358], [7.873, 9.18, 18.657], [1.134, 5.621, 22.466], [6.473, 1.613, 13.599], [2.417, 10.604, 13.328], [7.858, 1.797, 15.939], [9.19, 5.505, 14.895], [10.263, 7.312, 20.045], [0.778, 3.144, 15.222], [5.006, 3.922, 14.68], [8.596, 9.208, 16.294], [1.522, 7.464, 17.133], [5.215, 3.373, 10.01], [7.717, 2.073, 18.704], [4.141, 0.667, 16.548]]}, "run_times": ["melt and quench of 2 cells with the learned potential PET-MAD, 64 runs (156 atoms): 1,880 to 4,487 s each on 4 vCPUs (AMD EPYC, Intel Xeon).", "r²SCAN relaxation, 124 runs (156 atoms): 123 to 1,184 s each on 16 vCPUs (AMD EPYC, Intel Xeon).", "HSE06 single point, 4 runs (156 atoms): 455 to 1,571 s each on 16 vCPUs (AMD EPYC, Intel Xeon)."]}